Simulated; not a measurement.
{"subject": "Diffusion of Hf along the coincidence interface of Cu(111) with Ti-terminated TiN(111)", "series": ["Solutes and the host's own atoms diffusing along the coincidence interface of Cu(111) with Ti-terminated TiN(111), in which the moving element changes", "Diffusion of Hf along interfaces of Cu (fcc), in which the liner or cap changes"], "method": "Plane-wave PAW r²SCAN, at a cutoff of 510 eV, with no spin–orbit coupling, zero-point energy, tunnelling or entropy. The periodic cell has 147 sites and one defect, 8.8 Å from its images. Its size is fixed, as are the atoms at its second interface, 14.7 Å away through the Cu and 9.6 Å on the other side. The perfect crystal's cell has 108 sites, and meshes that are about as dense. A learned potential proposed the defect's forms and the hops between them, some of several atoms at once, from 4.5 Å into the Cu, where heights are negative, to 1.0 Å beyond the interface. The guest wasn't tried on the sites of the TiN or inside that, where it may lie lower. An optimiser of ours then relaxed on r²SCAN's forces the forms that might be lowest, and the forms and saddles of the lowest routes, aiming at 0.03 eV/Å, on 6 k-points and with a Gaussian smearing of 0.25 eV. Those runs had no spin. Hops in which atoms pass from site to site in a ring round the cell were left out. Each relaxed hop was traced from end to end, in steps that move no atom by more than about 1 Å, so a short one may have no points but its ends and its top. No frequencies were calculated. Each energy is a single point on 35 k-points, with a search for lower electronic states, extrapolated from a smearing of 0.15 eV. There the program solves a few k-points and interpolates to the rest, and the search's trials take a coarser mesh. The other methods are such single points on r²SCAN's deciding structures, on 35 k-points, scaled to their own volume of Cu: PBEsol (480 eV, lengths × 0.9964) and RPBE (480 eV, lengths × 1.0269). Lengths, charges and moments are r²SCAN's. A route is a chain of hops that carries Hf on without end, at least partly along the named direction, and its migration barrier is its highest point over that defect's lowest form. A guest and its vacancy or extra atom travel together, within about half the cell's width, so routes on which they part are left out. Each activation energy counts from the lowest state in its own cell, so where the interface binds the mover it can have a higher one than the crystal and still carry more. An activation energy adds the cost of forming that defect from the lowest state of Hf in the same cell, with the host's atoms taken from or given to the perfect crystal.", "known_errors": "In random cases without a gap, a second search, twice as hard and on another potential, changed the easiest direction's value by 0.03 eV on average (2% of the mean value), and by over 0.1 eV in 4 of 32, and the other direction's by 0.02 eV on average (1% of the mean value), and by over 0.1 eV in 3 of 32. In tests, mostly of metals' grain boundaries, a new search in a cell of about twice the area changed the easiest direction's value by 0.15 eV on average (8% of the mean value), and by over 0.1 eV in 7 of 12, and the other direction's by 0.13 eV on average (6% of the mean value), and by over 0.1 eV in 3 of 11. One ordered boundary or interface at 0 K isn't a real one, which is more disordered and has many routes.", "lab_check": "This sort missed its lab check, of activation energies along wires' interfaces. Differences between liners or caps were off by 0.39 eV, or 128% of their measured size. Real liners and caps are often amorphous, and ours are crystals.", "clean_interface": {"method": "r²SCAN", "surface_cells_of_wire_and_partner": [4, 3], "angle_between_their_shortest_lattice_vectors_deg": 30.0, "wire_strain_percent": 0, "partner_principal_strains_percent": [-2.4, -2.4], "wire_thickness_A": 14.7, "partner_thickness_A": 9.6, "wire_atoms_in_a_full_layer": 12, "wire_atoms_added_at_the_interface": 0, "wires_outer_layers": [{"atoms": 12, "spacing_from_the_partners_first_layer_A": 2.27}], "pairs_across_the_interface": {"Cu-N": {"shortest_A": 3.52}, "Cu-Ti": {"shortest_A": 2.5, "within_3.5_A": {"pairs_per_nm2": 54.2, "mean_A": 2.87}}}, "work_of_separation_J_m2": 3.65, "work_of_parting_one_layer_within_the_wire_J_m2": 3.0, "found_by": "learned potentials' searches over translations and the number of the wire's atoms, with the lowest forms relaxed in r²SCAN. The orientation and termination were chosen, and the interface was kept sharp."}, "doubts": ["Some of these results are doubtful; see the notes after them."], "in_the_perfect_crystal": [{"defect": "Hf on a site", "searched": {"PET-MAD": {"starts": 5, "forms": 1}, "r²SCAN": {"forms": 1}}, "forms": [{"form": "A", "Hf": {"neighbours_A": {"Cu": [2.62, 2.62, 2.62, 2.62, 2.62, 2.62, 2.62, 2.62, 2.62, 2.62, 2.62, 2.62]}, "next_atom_beyond_those_A": 3.56, "Voronoi_volume_A3": 12.7, "from_the_nearest_Cu_site_A": 0.0, "Bader_charge_e": 1.55}, "over_the_lowest_form_eV": {"r²SCAN": 0.0}}], "lowest_form_over_the_lowest_state_of_Hf_here_eV": {"r²SCAN": 0.0, "PBEsol": 0.0, "RPBE": 0.0}}, {"defect": "Hf in place of Cu, with one Cu vacancy", "searched": {"PET-MAD": {"starts": 20, "forms": 6, "paths": 10}, "r²SCAN": {"forms": 2, "paths": 2, "further_tops_looked_at": 1}}, "forms": [{"form": "A", "Hf": {"neighbours_A": {"Cu": [2.57, 2.57, 2.57, 2.57, 2.62, 2.62, 2.71, 2.71, 2.71, 2.71, 2.78]}, "next_atom_beyond_those_A": 3.29, "Voronoi_volume_A3": 14.3, "from_the_nearest_Cu_site_A": 0.28, "Bader_charge_e": 1.59}, "emptiest_Cu_site_before_it_was_emptied": {"neighbours_A": {"Cu": [2.53, 2.53, 2.53, 2.53, 2.53, 2.53, 2.53, 2.53, 2.53, 2.53, 2.53, 2.53]}, "next_atom_beyond_those_A": 3.58, "Voronoi_volume_A3": 11.4}, "nearest_atom_to_that_site_now_A": 2.24, "Hf_to_that_A": 2.24, "over_the_lowest_form_eV": {"r²SCAN": 0.0}}, {"form": "B", "Hf": {"neighbours_A": {"Cu": [2.61, 2.62, 2.62, 2.62, 2.62, 2.62, 2.62, 2.63, 2.63, 2.63, 2.63, 2.63]}, "next_atom_beyond_those_A": 3.55, "Voronoi_volume_A3": 12.8, "from_the_nearest_Cu_site_A": 0.02, "Bader_charge_e": 1.55}, "emptiest_Cu_site_before_it_was_emptied": {"neighbours_A": {"Cu": [2.53, 2.53, 2.53, 2.53, 2.53, 2.53, 2.53, 2.53, 2.53, 2.53, 2.53, 2.53]}, "next_atom_beyond_those_A": 3.58, "Voronoi_volume_A3": 11.4}, "nearest_atom_to_that_site_now_A": 2.43, "Hf_to_that_A": 4.36, "over_the_lowest_form_eV": {"r²SCAN": 0.16}}], "lowest_form_over_the_lowest_state_of_Hf_here_eV": {"r²SCAN": 0.95, "PBEsol": 1.04, "RPBE": 0.87}, "main_hops": [{"hop": 1, "between_forms": ["A", "A"], "atoms_that_move_A": [["Hf", 1.96]], "Hf_at_the_top": {"neighbours_A": {"Cu": [2.48, 2.49, 2.49, 2.49, 2.79, 2.79, 2.79, 2.79]}, "next_atom_beyond_those_A": 3.27, "Voronoi_volume_A3": 15.6, "Bader_charge_e": 1.63}, "top_over_its_two_ends_eV": {"r²SCAN": [0.41, 0.41]}, "top_over_the_lowest_form_eV": {"r²SCAN": 0.41}}, {"hop": 2, "between_forms": ["A", "B"], "atoms_that_move_A": [["Cu", 2.41]], "Cu_at_the_top": {"neighbours_A": {"Cu": [2.33, 2.34, 2.34, 2.35]}, "next_atom_beyond_those_A": 2.68, "Voronoi_volume_A3": 14.4, "Bader_charge_e": 0.01}, "top_over_its_two_ends_eV": {"r²SCAN": [0.69, 0.53]}, "top_over_the_lowest_form_eV": {"r²SCAN": 0.69}}], "lowest_route_in_any_direction": {"hops_in_a_repeat": 7, "repeat_A": 2.53, "highest_hop": 2, "migration_barrier_eV": {"r²SCAN": 0.69, "PBEsol": 0.7, "RPBE": 0.58}}}, {"defect": "Hf as an interstitial, or on a site beside an interstitial Cu atom", "not_calculated": "The learned potential put this defect's forms, and any routes that it found, over 1 eV above another's."}], "at_the_interface": [{"defect": "Hf on a site", "searched": {"PET-MAD": {"starts": 20, "forms": 4}, "r²SCAN": {"forms": 3}}, "forms": [{"form": "A", "Hf": {"height_A": -1.23, "neighbours_A": {"Cu": [2.55, 2.57, 2.62, 2.63, 2.64, 2.64, 2.64, 2.65, 2.65], "Ti": [2.65]}, "next_atom_beyond_those_A": 3.22, "Voronoi_volume_A3": 13.9, "from_the_nearest_Cu_site_A": 0.16, "Bader_charge_e": 1.17}, "over_the_lowest_form_eV": {"r²SCAN": 0.0}}, {"form": "B", "Hf": {"height_A": -3.19, "neighbours_A": {"Cu": [2.59, 2.59, 2.59, 2.63, 2.63, 2.63, 2.63, 2.63, 2.64, 2.64, 2.64, 2.64]}, "next_atom_beyond_those_A": 3.57, "Voronoi_volume_A3": 12.8, "from_the_nearest_Cu_site_A": 0.04, "Bader_charge_e": 1.54}, "over_the_lowest_form_eV": {"r²SCAN": 0.0}}, {"form": "C", "Hf": {"height_A": -3.17, "neighbours_A": {"Cu": [2.59, 2.59, 2.6, 2.61, 2.61, 2.61, 2.64, 2.64, 2.65, 2.66, 2.66, 2.67]}, "next_atom_beyond_those_A": 3.41, "Voronoi_volume_A3": 12.8, "from_the_nearest_Cu_site_A": 0.06, "Bader_charge_e": 1.55}, "over_the_lowest_form_eV": {"r²SCAN": 0.07}}], "lowest_form_over_the_lowest_state_of_Hf_here_eV": {"r²SCAN": 0.0, "PBEsol": 0.0, "RPBE": 0.0}}, {"defect": "Hf in place of Cu, with one Cu vacancy", "searched": {"PET-MAD": {"starts": 96, "forms": 66, "paths": 352}, "r²SCAN": {"forms": 20, "paths": 14, "further_tops_looked_at": 20}}, "forms": [{"form": "A", "Hf": {"height_A": -2.75, "neighbours_A": {"Cu": [2.56, 2.57, 2.59, 2.6, 2.63, 2.64, 2.71, 2.72, 2.81, 2.85, 2.93, 3.08, 3.12]}, "next_atom_beyond_those_A": 3.39, "Voronoi_volume_A3": 14.7, "from_the_nearest_Cu_site_A": 0.67, "Bader_charge_e": 1.62}, "emptiest_Cu_site_before_it_was_emptied": {"height_A": -1.16, "neighbours_A": {"Cu": [2.4, 2.49, 2.53, 2.53, 2.54, 2.54, 2.54, 2.59, 2.66], "Ti": [2.5]}, "next_atom_beyond_those_A": 3.12, "Voronoi_volume_A3": 12.5}, "nearest_atom_to_that_site_now_A": 1.87, "Hf_to_that_A": 1.87, "over_the_lowest_form_eV": {"r²SCAN": 0.0}}, {"form": "B", "Hf": {"height_A": -1.23, "neighbours_A": {"Cu": [2.52, 2.59, 2.59, 2.65, 2.67, 2.71, 2.72, 2.87], "Ti": [2.72, 2.99]}, "next_atom_beyond_those_A": 3.23, "Voronoi_volume_A3": 15.6, "from_the_nearest_Cu_site_A": 0.57, "Bader_charge_e": 1.08}, "emptiest_Cu_site_before_it_was_emptied": {"height_A": -1.16, "neighbours_A": {"Cu": [2.4, 2.49, 2.53, 2.53, 2.54, 2.54, 2.54, 2.59, 2.66], "Ti": [2.5]}, "next_atom_beyond_those_A": 3.12, "Voronoi_volume_A3": 12.5}, "nearest_atom_to_that_site_now_A": 2.07, "Hf_to_that_A": 2.07, "over_the_lowest_form_eV": {"r²SCAN": 0.19}}, {"form": "C", "Hf": {"height_A": -1.23, "neighbours_A": {"Cu": [2.54, 2.62, 2.65, 2.66, 2.67, 2.69, 2.69, 2.7, 2.72], "Ti": [2.71]}, "next_atom_beyond_those_A": 3.01, "Voronoi_volume_A3": 14.4, "from_the_nearest_Cu_site_A": 0.37, "Bader_charge_e": 1.15}, "emptiest_Cu_site_before_it_was_emptied": {"height_A": -1.16, "neighbours_A": {"Cu": [2.4, 2.49, 2.53, 2.53, 2.54, 2.54, 2.54, 2.59, 2.66], "Ti": [2.5]}, "next_atom_beyond_those_A": 3.12, "Voronoi_volume_A3": 12.5}, "nearest_atom_to_that_site_now_A": 1.71, "Hf_to_that_A": 3.9, "over_the_lowest_form_eV": {"r²SCAN": 0.25}}, {"form": "D", "Hf": {"height_A": -1.22, "neighbours_A": {"Ti": [2.58], "Cu": [2.58, 2.59, 2.61, 2.62, 2.63, 2.64, 2.65, 2.72, 2.77]}, "next_atom_beyond_those_A": 3.39, "Voronoi_volume_A3": 14.1, "from_the_nearest_Cu_site_A": 0.4, "Bader_charge_e": 1.16}, "emptiest_Cu_site_before_it_was_emptied": {"height_A": -1.16, "neighbours_A": {"Cu": [2.4, 2.49, 2.53, 2.53, 2.54, 2.54, 2.54, 2.59, 2.66], "Ti": [2.5]}, "next_atom_beyond_those_A": 3.12, "Voronoi_volume_A3": 12.5}, "nearest_atom_to_that_site_now_A": 1.91, "Hf_to_that_A": 4.87, "over_the_lowest_form_eV": {"r²SCAN": 0.3}}], "main_hops": [{"hop": 1, "between_forms": ["D", "B"], "atoms_that_move_A": [["Cu", 2.3], ["Hf", 2.21], ["Cu", 2.16]], "Hf_at_the_top": {"height_A": -1.23, "neighbours_A": {"Cu": [2.52, 2.59, 2.61, 2.65, 2.68, 2.69, 2.78, 2.87, 3.06], "Ti": [2.64, 3.13]}, "next_atom_beyond_those_A": 3.22, "Voronoi_volume_A3": 14.9, "Bader_charge_e": 1.13}, "top_over_its_two_ends_eV": {"r²SCAN": [0.35, 0.46]}, "top_over_the_lowest_form_eV": {"r²SCAN": 0.65}}, {"hop": 2, "between_forms": ["C", "one that isn't listed"], "atoms_that_move_A": [["Cu", 2.65]], "Cu_at_the_top": {"height_A": -1.02, "neighbours_A": {"Cu": [2.37, 2.38, 2.39, 2.58, 2.65, 2.85], "Ti": [2.58, 2.62]}, "next_atom_beyond_those_A": 3.0, "Voronoi_volume_A3": 13.7, "Bader_charge_e": -0.41}, "top": "A saddle that converged only to 0.04 eV/Å.", "top_over_the_lowest_form_eV": {"r²SCAN": 0.65}}, {"hop": 3, "between_forms": ["D", "one that isn't listed"], "atoms_that_move_A": [["Cu", 1.88], ["Cu", 1.77]], "Cu_at_the_top": {"height_A": -1.11, "neighbours_A": {"Cu": [2.37, 2.42, 2.43, 2.59, 2.62, 2.72, 2.72, 2.81], "Ti": [2.5]}, "next_atom_beyond_those_A": 3.02, "Voronoi_volume_A3": 13.8, "Bader_charge_e": -0.33}, "top_over_the_lowest_form_eV": {"r²SCAN": 0.68}}, {"hop": 4, "between_forms": ["C", "D"], "atoms_that_move_A": [["Cu", 2.64]], "Cu_at_the_top": {"height_A": -1.14, "neighbours_A": {"Cu": [2.39, 2.4, 2.45, 2.49, 2.56, 2.57, 2.59, 2.72], "Ti": [2.51]}, "next_atom_beyond_those_A": 3.03, "Voronoi_volume_A3": 13.1, "Bader_charge_e": -0.32}, "top_over_its_two_ends_eV": {"r²SCAN": [0.46, 0.41]}, "top_over_the_lowest_form_eV": {"r²SCAN": 0.71}}], "lowest_route_along_[-101]": {"hops_in_a_repeat": 17, "repeat_A": {"[-101]": 2.53, "[1-21]": 4.38}, "highest_hop": 4, "migration_barrier_eV": {"r²SCAN": 0.71, "PBEsol": 0.76, "RPBE": 0.57}}, "lowest_route_along_[1-21]": {"hops_in_a_repeat": 17, "repeat_A": {"[-101]": 2.53, "[1-21]": 4.38}, "highest_hop": 4, "migration_barrier_eV": {"r²SCAN": 0.71, "PBEsol": 0.76, "RPBE": 0.57}}}, {"defect": "Hf as an interstitial, or on a site beside an interstitial Cu atom", "no_result": "No form of it was relaxed at the interface in an otherwise unchanged host."}], "result": {"in the perfect crystal": {"carried_in_r²SCAN_by": "Hf in place of Cu, with one Cu vacancy", "activation_energy_eV": {"r²SCAN": 1.64, "PBEsol": 1.75, "RPBE": 1.45}}, "along [-101]": {"carried_in_r²SCAN_by": "Hf in place of Cu, with one Cu vacancy", "activation_energy_eV": {"r²SCAN": 1.22, "PBEsol": 1.35, "RPBE": 1.15}}, "along [1-21]": {"carried_in_r²SCAN_by": "Hf in place of Cu, with one Cu vacancy", "activation_energy_eV": {"r²SCAN": 1.22, "PBEsol": 1.35, "RPBE": 1.15}}, "segregation_energy_eV_negative_if_bound": {"r²SCAN": -0.05, "PBEsol": -0.04, "RPBE": -0.13}, "easiest_top_over_the_lowest_state_in_the_perfect_crystal_eV": {"r²SCAN": 1.17, "PBEsol": 1.31, "RPBE": 1.03}, "easiest_direction_less_the_perfect_crystal_eV": {"r²SCAN": -0.43, "PBEsol": -0.4, "RPBE": -0.3}, "agreement": "The methods agree on the sign. In r²SCAN, PBEsol and RPBE the activation energy is lower along the interface. They span 0.13 eV, or 30% of the largest.", "with_the_segregation_energy_counted": {"about": "That difference plus the segregation energy is the change in the activation energy of the flux of Hf, while it's dilute and in equilibrium with the perfect crystal. A strongly bound one soon fills its sites, and then gains less.", "easiest_direction_less_the_perfect_crystal_eV": {"r²SCAN": -0.48, "PBEsol": -0.44, "RPBE": -0.43}, "agreement": "The methods agree on the sign. In r²SCAN, PBEsol and RPBE that flux has a lower activation energy along the interface. They span 0.05 eV, or 10% of the largest."}, "log10_rates": {"about": "The common logarithm of (kT/h) exp(−E/kT), per second, with that activation energy as E. The prefactor is assumed, and entropies and correlation are left out, so it may be off by a few powers of ten.", "at_100_C": {"easiest direction": {"r²SCAN": -3.6, "PBEsol": -5.3, "RPBE": -2.6, "spread": 2.7}, "perfect crystal": {"r²SCAN": -9.3, "PBEsol": -10.7, "RPBE": -6.7, "spread": 4.0}}, "at_400_C": {"easiest direction": {"r²SCAN": 4.0, "PBEsol": 3.0, "RPBE": 4.5, "spread": 1.5}, "perfect crystal": {"r²SCAN": 0.9, "PBEsol": 0.0, "RPBE": 2.3, "spread": 2.3}}}}, "structures": {"of": "Hf in place of Cu, with one Cu vacancy, at the interface, relaxed in r²SCAN", "cell_A": [[7.5849, 4.3791, 0.0], [-7.5849, 4.3791, 0.0], [0.0, 0.0, 24.2582]], "interface_at_z_A": 12.13, "symbols": "N N N Ti Ti Ti N N N Ti Ti Ti N N N Ti Ti Ti Cu Cu Cu Cu Cu Cu Cu Cu Cu Cu Cu Cu Ti Ti Ti N N N Ti Ti Ti N N N Ti Ti Ti Ti Ti Ti N N N Ti Ti Ti N N N Ti Ti Ti Ti Ti Ti N N N Ti Ti Ti N N N Ti Ti Ti Cu Cu Cu Cu Cu Cu Cu Cu Cu Cu Cu Cu Cu Cu Cu Cu Cu Cu Cu Cu Cu Cu Cu Cu Cu Cu Cu Cu Cu Cu Cu Cu Cu Cu Cu Cu Cu Cu Cu Cu Cu Cu Cu Cu Cu Cu Cu Cu Cu Cu Cu Cu Cu Cu Cu Cu Cu Cu Cu Cu Cu Cu Cu Cu Cu Cu Cu Cu Cu Cu Hf", "lowest_form_A": [[-1.7, 2.94, 19.38], [0.83, 1.48, 19.42], [3.36, 0.02, 19.42], [2.54, 1.51, 20.56], [-2.52, 4.37, 20.56], [-0.04, 2.94, 20.56], [-4.22, 7.32, 19.38], [-1.7, 5.86, 19.42], [0.83, 4.4, 19.42], [0.01, 5.89, 20.56], [-5.05, 8.75, 20.56], [-2.57, 7.32, 20.56], [0.83, 7.32, 19.38], [3.36, 5.86, 19.42], [5.89, 4.4, 19.42], [5.06, 5.89, 20.56], [0.01, 8.75, 20.56], [2.49, 7.32, 20.56], [0.97, 2.94, 22.84], [2.03, 0.63, 22.84], [4.56, 0.86, 22.84], [-1.7, 2.94, 22.77], [-1.56, 7.32, 22.84], [-0.5, 5.01, 22.84], [2.03, 5.24, 22.84], [-4.22, 7.32, 22.77], [3.5, 7.32, 22.84], [4.56, 5.01, 22.84], [7.08, 5.24, 22.84], [0.83, 7.32, 22.77], [2.51, 1.49, 13.29], [-2.58, 4.35, 13.28], [-0.04, 2.9, 13.3], [-0.86, 1.44, 14.44], [1.66, -0.0, 14.41], [1.66, 2.92, 14.45], [3.34, -0.0, 15.65], [-1.71, 2.92, 15.65], [0.82, 1.46, 15.65], [-0.02, 0.0, 16.91], [-0.02, 2.93, 16.91], [2.51, 1.47, 16.92], [1.67, 2.94, 18.18], [-0.85, 1.47, 18.19], [1.67, 0.02, 18.19], [-0.03, 5.84, 13.11], [-5.07, 8.73, 13.26], [-2.56, 7.28, 13.27], [-3.39, 5.83, 14.43], [-0.87, 4.39, 14.39], [-0.86, 7.27, 14.4], [0.82, 4.39, 15.62], [-4.23, 7.3, 15.65], [-1.7, 5.83, 15.62], [-2.54, 4.39, 16.91], [-2.54, 7.3, 16.91], [-0.02, 5.84, 16.9], [-0.86, 7.31, 18.18], [-3.38, 5.85, 18.19], [-0.85, 4.4, 18.18], [5.05, 5.85, 13.3], [-0.02, 8.72, 13.27], [2.48, 7.27, 13.26], [1.65, 5.82, 14.39], [4.2, 4.38, 14.42], [4.18, 7.29, 14.44], [5.88, 4.38, 15.65], [0.82, 7.29, 15.62], [3.35, 5.84, 15.64], [2.51, 4.39, 16.91], [2.51, 7.3, 16.91], [5.04, 5.84, 16.91], [4.2, 7.31, 18.18], [1.67, 5.85, 18.18], [4.2, 4.4, 18.19], [2.16, 2.25, 0.66], [3.4, 0.08, 0.66], [0.84, 0.08, 0.66], [-0.38, 2.3, 0.66], [3.44, 1.6, 2.71], [2.16, 3.78, 2.73], [-0.36, 3.79, 2.74], [0.91, 1.6, 2.72], [-0.32, 0.93, 4.8], [-1.58, 3.11, 4.82], [0.93, 3.11, 4.82], [2.21, 0.93, 4.78], [0.98, 0.26, 6.84], [-0.29, 2.46, 6.94], [2.24, 2.44, 6.86], [3.5, 0.24, 6.83], [1.05, 1.73, 8.95], [3.56, 1.72, 8.91], [2.35, 3.9, 8.96], [1.3, 3.03, 11.19], [2.39, 0.8, 10.94], [-0.23, 1.1, 11.01], [-1.65, 3.03, 11.24], [-0.37, 6.63, 0.66], [0.87, 4.46, 0.67], [-1.68, 4.46, 0.67], [-2.91, 6.68, 0.65], [0.91, 5.98, 2.73], [-0.36, 8.17, 2.72], [-2.89, 8.17, 2.72], [-1.62, 5.98, 2.72], [-2.85, 5.3, 4.78], [-4.12, 7.49, 4.78], [-1.59, 7.5, 4.78], [-0.32, 5.3, 4.81], [-1.55, 4.63, 6.9], [-2.83, 6.82, 6.81], [-0.29, 6.83, 6.82], [0.98, 4.63, 6.91], [-2.78, 8.3, 8.88], [-1.54, 6.26, 8.87], [1.02, 6.25, 8.87], [-0.24, 8.38, 8.92], [-1.39, 7.6, 11.02], [-2.53, 5.39, 10.98], [-3.94, 7.4, 11.06], [4.69, 6.63, 0.66], [5.93, 4.46, 0.66], [3.37, 4.46, 0.66], [2.14, 6.68, 0.65], [5.97, 5.98, 2.73], [4.7, 8.16, 2.73], [2.17, 8.17, 2.71], [3.43, 5.98, 2.71], [2.2, 5.3, 4.78], [0.94, 7.5, 4.77], [3.48, 7.49, 4.77], [4.73, 5.31, 4.78], [3.5, 4.62, 6.84], [2.25, 6.82, 6.8], [4.77, 6.82, 6.86], [6.03, 4.63, 6.85], [2.28, 8.3, 8.86], [3.5, 6.1, 8.9], [6.01, 6.12, 8.97], [4.75, 8.3, 8.95], [3.59, 7.47, 11.0], [4.65, 5.19, 10.96], [2.09, 5.4, 10.98], [1.01, 7.56, 11.04], [-0.24, 4.08, 9.38]], "top_of_the_easiest_route_A": [[-1.7, 2.94, 19.38], [0.83, 1.48, 19.42], [3.36, 0.02, 19.42], [2.54, 1.51, 20.56], [-2.52, 4.37, 20.56], [-0.04, 2.94, 20.56], [-4.22, 7.32, 19.38], [-1.7, 5.86, 19.42], [0.83, 4.4, 19.42], [0.01, 5.89, 20.56], [-5.05, 8.75, 20.56], [-2.57, 7.32, 20.56], [0.83, 7.32, 19.38], [3.36, 5.86, 19.42], [5.89, 4.4, 19.42], [5.06, 5.89, 20.56], [0.01, 8.75, 20.56], [2.49, 7.32, 20.56], [0.97, 2.94, 22.84], [2.03, 0.63, 22.84], [4.56, 0.86, 22.84], [-1.7, 2.94, 22.77], [-1.56, 7.32, 22.84], [-0.5, 5.01, 22.84], [2.03, 5.24, 22.84], [-4.22, 7.32, 22.77], [3.5, 7.32, 22.84], [4.56, 5.01, 22.84], [7.08, 5.24, 22.84], [0.83, 7.32, 22.77], [2.56, 1.5, 13.26], [-2.48, 4.39, 13.25], [-0.01, 2.89, 13.41], [-0.84, 1.43, 14.47], [1.71, 0.02, 14.42], [1.71, 2.92, 14.46], [3.38, 0.01, 15.63], [-1.69, 2.93, 15.67], [0.86, 1.46, 15.67], [0.0, 0.01, 16.92], [0.0, 2.93, 16.93], [2.54, 1.48, 16.92], [1.68, 2.94, 18.19], [-0.85, 1.47, 18.19], [1.68, 0.02, 18.19], [0.05, 5.81, 13.22], [-5.05, 8.74, 13.26], [-2.51, 7.33, 13.18], [-3.34, 5.86, 14.4], [-0.83, 4.4, 14.44], [-0.83, 7.3, 14.4], [0.86, 4.4, 15.66], [-4.2, 7.31, 15.64], [-1.67, 5.86, 15.62], [-2.53, 4.4, 16.92], [-2.53, 7.31, 16.91], [0.0, 5.86, 16.92], [-0.85, 7.32, 18.18], [-3.37, 5.85, 18.18], [-0.84, 4.4, 18.19], [5.09, 5.87, 13.27], [0.03, 8.75, 13.28], [2.52, 7.3, 13.27], [1.7, 5.84, 14.43], [4.24, 4.39, 14.41], [4.22, 7.32, 14.41], [5.9, 4.39, 15.64], [0.85, 7.31, 15.64], [3.38, 5.86, 15.64], [2.54, 4.39, 16.92], [2.53, 7.32, 16.91], [5.06, 5.85, 16.92], [4.2, 7.32, 18.18], [1.68, 5.85, 18.18], [4.21, 4.4, 18.18], [2.07, 2.2, 0.65], [3.31, 0.04, 0.65], [0.76, 0.03, 0.65], [-0.47, 2.26, 0.64], [3.26, 1.52, 2.7], [2.0, 3.7, 2.7], [-0.53, 3.71, 2.7], [0.74, 1.51, 2.7], [-0.56, 0.78, 4.77], [-1.83, 2.98, 4.74], [0.7, 2.99, 4.75], [1.95, 0.79, 4.77], [0.65, 0.05, 6.84], [-0.61, 2.26, 6.78], [1.91, 2.27, 6.81], [3.16, 0.08, 6.84], [-0.73, 3.75, 8.72], [0.58, 1.55, 8.85], [3.09, 1.57, 8.9], [1.95, 3.8, 8.81], [1.73, 0.91, 10.96], [-0.76, 0.88, 11.05], [-2.01, 3.03, 11.05], [-0.46, 6.58, 0.66], [0.79, 4.42, 0.65], [-1.77, 4.41, 0.64], [-3.0, 6.64, 0.65], [0.75, 5.89, 2.72], [-0.52, 8.07, 2.72], [-3.05, 8.08, 2.72], [-1.79, 5.89, 2.7], [-3.12, 5.18, 4.74], [-4.36, 7.37, 4.76], [-1.82, 7.35, 4.8], [-0.56, 5.18, 4.76], [-1.91, 4.48, 6.73], [-3.16, 6.65, 6.82], [-0.6, 6.64, 6.89], [0.66, 4.47, 6.81], [-3.14, 8.09, 8.93], [-1.97, 5.89, 8.84], [0.57, 5.89, 9.04], [-0.66, 8.08, 9.04], [-3.2, 9.49, 10.99], [-1.26, 6.37, 11.06], [-3.33, 5.31, 11.0], [-4.42, 7.43, 11.02], [4.6, 6.58, 0.65], [5.84, 4.41, 0.66], [3.29, 4.41, 0.65], [2.06, 6.64, 0.65], [5.81, 5.88, 2.7], [4.53, 8.07, 2.7], [2.0, 8.08, 2.72], [3.28, 5.88, 2.71], [1.97, 5.18, 4.77], [0.7, 7.35, 4.79], [3.23, 7.36, 4.77], [4.51, 5.17, 4.77], [3.23, 4.47, 6.81], [1.92, 6.63, 6.86], [4.46, 6.65, 6.82], [5.74, 4.44, 6.88], [1.85, 8.1, 8.9], [3.18, 5.94, 8.9], [5.67, 5.94, 8.92], [4.41, 8.14, 8.86], [3.23, 7.57, 10.91], [2.02, 5.5, 11.05], [0.74, 7.52, 11.11], [0.52, 3.41, 10.91]]}, "notes_on_the_results": {"doubts": ["For Hf in place of Cu, with one Cu vacancy, at the interface: in this narrow cell it can travel through its periodic image, by a closed row of displaced atoms or by leaving a part of itself behind, which is no lone defect's route. Such forms, and the hops whose proposed paths do so, were set aside, though one such form lies 0.09 eV lower in r²SCAN, at the relaxations' settings. "]}, "run_times": ["search for forms and paths on the learned potential PET-MAD, 36 runs (107 to 148 atoms): 2 to 3,317 s each on 8 vCPUs (AMD EPYC, Intel Xeon).", "search for forms and paths on the learned potential PET-MAD, 5 runs (146 to 148 atoms): 39 to 2,366 s each on 16 vCPUs (AMD EPYC, Intel Xeon).", "force constants on the learned potential PET-MAD, from which DFT's optimiser starts, 28 runs (146 to 148 atoms): 38 to 541 s each on 8 vCPUs (AMD EPYC, Intel Xeon).", "r²SCAN relaxations of forms, paths and saddles in the DFT code, 37 runs (146 to 148 atoms): 11 to 266 s each on one H100.", "r²SCAN single point, with a search for lower electronic states, in the DFT code, 17 runs (107 to 147 atoms): 38 to 75 s each on one H100.", "PBEsol stresses of the perfect crystal, for its lattice, in the DFT code (1 atoms): 4 s on 16 vCPUs (AMD EPYC).", "PBEsol single point, with a search for lower electronic states, in the DFT code, 9 runs (107 to 147 atoms): 22 to 36 s each on one H100.", "RPBE stresses of the perfect crystal, for its lattice, in the DFT code (1 atoms): 5 s on 16 vCPUs (AMD EPYC).", "RPBE single point, with a search for lower electronic states, in the DFT code, 9 runs (107 to 147 atoms): 24 to 43 s each on one H100.", "r²SCAN single point, with a search for lower electronic states, in the DFT code (147 atoms): 46 s on one H200.", "PBEsol single point, with a search for lower electronic states, in the DFT code (147 atoms): 26 s on one H200.", "RPBE single point, with a search for lower electronic states, in the DFT code (147 atoms): 28 s on one H200.", "r²SCAN relaxations of forms, paths and saddles in the DFT code, 5 runs (107 to 108 atoms): 238 to 561 s each on 8 vCPUs (AMD EPYC 9755)."]}